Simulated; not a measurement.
{"formula": "La3VO6", "space_group": "Cmc2_1", "property": "surface energy and band edges", "of": {"face": "(1 1 0)", "termination": "O, with La at 0.30 Å, O at 0.46 Å and V at 1.07 Å beneath it as cut"}, "method": {"name": "r²SCAN+U (U = 1 eV on V) on a slab, with HSE06 for the band edges that are marked so", "program": "dft", "known_error": "Magnets with a gap are untested, and on ten faces of other crystals ionisation energies were on average 0.8 eV too low in r²SCAN and 0.4 eV off in HSE06, and up to 1.7 and 1.1 too low. No slab in those tests had a U."}, "notes": ["The slab was started in the crystal's magnetic order, and no other was tried at the face.", "The band edges are the crystal's own, and leave out the face's states in the gap.", "The moments are sizes, for each element's outermost atoms, however deep those lie. Each is within a sphere whose radius is about 0.4 of its atom's shortest bond, so a change in that bond at the face changes the value by that alone.", "The cut breaks 18.4 La–O (2.52 to 2.78 Å) bonds per nm², for the two new faces together.", "In the slab's middle, the orbitals that have a U started from the crystal's own filling. Near its faces they went on from a thinner slab's, which had started from that too. The free atoms were slightly shaken. The outer ions' other fillings weren't searched, and one may lie lower.", "The slab is bare and stoichiometric. A learned potential (PET-OMat) chose its cut and starting positions, from which r²SCAN+U relaxed it, with its middle held. A reconstruction may have been missed.", "The remaining notes are on the crystal's structure and ground state.", "In our tests on oxides, the gap in r²SCAN with a U missed measured ones by 0.5 eV on average, and was about as often too wide as too narrow.", "r²SCAN+U can choose the wrong magnetic order, or give one to a crystal that really has none."], "caution": "Some of these results are doubtful; see the notes after them.", "structure": {"cell": {"a": 9.417, "b": 11.841, "c": 5.742}, "sites": [["La", "4a", 0, 0.1051, 0], ["La", "8b", 0.1945, 0.3928, 0.0368], ["V", "4a", 0, 0.3074, 0.5739], ["O", "4a", 0, 0.286, 0.2439], ["O", "4a", 0, 0.453, 0.7151], ["O", "8b", 0.1518, 0.2391, 0.7425], ["O", "8b", 0.1593, 0.012, 0.2712]], "relaxed_in": "r²SCAN+U (U = 1 eV on V)", "starting_structure": "a calculated one from the Alexandria database", "slab": {"atoms": 60, "thickness_A": 22.1, "surface_cell": {"a": 5.74, "b": 7.56, "gamma": 90.0}}}, "values": {"surface_energy_J_per_m2": 0.79, "ionisation_energy_eV": 2.44, "electron_affinity_eV": 1.06, "ionisation_energy_hse06_eV": 3.17, "electron_affinity_hse06_eV": 0.55, "gap_at_face_eV": 1.05, "filled_surface_states_above_valence_top_eV": 0.1, "empty_surface_states_below_conduction_bottom_eV": 0.23, "tensile_surface_stress_averaged_over_directions_N_per_m": -0.1, "outer_atoms_move_out_from_slab_middle_A": {"O": -0.31}, "moment_within_spheres_of_topmost_atoms_μB": {"V": 1.41}, "their_moment_within_spheres_in_the_crystal_μB": {"V": 1.44}}, "ground_state": {"method": "r²SCAN+U", "program": "dft", "energy_above_hull_meV_per_atom": 64, "magnetic_order": "ferromagnetic", "kind_of_order_is_decided_in_this_method": false}, "notes_on_the_results": {"notes": ["The lowest of the face's empty states lies only 1.28 eV under the vacuum level, and so may reach well outside the face.", "In HSE06 the crystal and the slab may have their open shells in different states, so its band edges are less sure.", "The remaining notes are on the crystal's structure and ground state.", "The magnetic order is undecided, since the lowest states are too close to rank with confidence.", "The gap depends on the order: in r²SCAN+U and on the same k-points, another state, with opposed spins and no net moment, has a gap that is 0.11 eV wider."]}, "run_times": {"this_property": ["The learned potential PET-OMat, first guess at the structure, which DFT may not use (20 atoms): 10 s on 4 vCPUs (AMD EPYC).", "The learned potential PET-OMat, screening and relaxations of candidate slabs, 4 runs: from 83 s (at most 96 atoms, 1 face) to 6.2 min (at most 96 atoms, 12 faces) on 16 vCPUs (AMD EPYC), summing to 14 min.", "r²SCAN+U relaxation in a fixed cell, 10 runs (spin-polarised): from 34 s (20 atoms, 48 k-points, 5 steps) to 18 min (120 atoms, 6 k-points, cell with vacuum, 9 steps) on 16 vCPUs, summing to 45 min.", "r²SCAN+U single point, 3 runs (20 atoms, 48 k-points, spin-polarised): 47 to 57 s each on 4 vCPUs (AMD EPYC), summing to 2.6 min.", "r²SCAN+U single point, 11 runs (spin-polarised): from 29 s (40 atoms, 6 k-points, cell with vacuum) to 11 min (120 atoms, 6 k-points, cell with vacuum) on 16 vCPUs (AMD EPYC), summing to 35 min.", "r²SCAN+U single point with band energies, 3 runs (spin-polarised, cell with vacuum): from 3.5 min (60 atoms, 12 k-points, bands at 29 k-points) to 15 min (120 atoms, 12 k-points, bands at 17 k-points) on 16 vCPUs (AMD EPYC), summing to 26 min.", "r²SCAN+U single point with band energies (20 atoms, 36 k-points, bands at 1 k-point, spin-polarised): 40 s on 4 vCPUs (AMD EPYC).", "HSE06 single point (20 atoms, 36 k-points, spin-polarised): 49 s on 16 vCPUs (AMD EPYC).", "HSE06 single point (40 atoms, 6 k-points, spin-polarised, cell with vacuum): 38 min on 16 vCPUs (AMD EPYC).", "HSE06 single point (60 atoms, 6 k-points, spin-polarised, cell with vacuum): 2.1 h on 32 vCPUs (AMD EPYC).", "HSE06 single point, unfinished (80 atoms, 6 k-points, spin-polarised, cell with vacuum): 5.0 h on 32 vCPUs (AMD EPYC).", "Together these used 269 vCPU-hours.", "These runs were for 3 cuts of its faces together."]}}